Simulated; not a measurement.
{"material": "amorphous Zr₀.₈Ta₀.₂O₂.₁ on Si", "family": "amorphous insulators on silicon, germanium and other cubic channels", "design": {"channel": "Si", "host": "Zr", "guest": "Ta", "share": 0.2, "nitrogen": 0}, "what": "one periodic stack of amorphous Zr₀.₈Ta₀.₂O₂.₁ and Si(001), with two interfaces", "formula": "Ta8Zr32O100Si88", "method": "A stack is periodic, with two abrupt interfaces on Si(001), and has no native oxide, interlayer, hydrogen or fixed charge. The insulator has just enough extra anions to take the electrons of the faces' cut bonds. The insulator was melted and quenched between the faces by the learned potential PET-MAD, with every mass set to 25 u, under restraints that keep the channel whole, its back bonds free of anions, the anions apart and the film unpolarised. Then r²SCAN relaxed it for up to about eight steps at one k-point, with the channel's inner planes held, and lined up the two sides by the potentials at their atoms. The insulator's edges are medians over 6 cells of the glass alone, which PET-MAD quenched and r²SCAN relaxed. They are from PBE0 with 1/ε∞ of exact exchange, in one snapshot of PET-MAD's zero-point and 300 K vibrations. The channel's edges are HSE06's at r²SCAN's lattice, with the valence edge raised as spin–orbit coupling raises r²SCAN's. The code is our DFT code, but for the channel's lattice and spin–orbit shift and the glass's ε∞, which are VASP's.", "check_against_measurements": {"summary": "This method failed its check, against internal photoemission from one group on 12 channels and photoemission from seven groups on silicon. Between channels, a change in the insulator's conduction edge over the channel's valence edge was 0.68 eV off (root mean square), where 0.5 was allowed and predicting no change gives 0.70. A change of insulator was 0.69 eV off for electrons, against 0.64, and 0.87 for holes, against 0.92. Without silica, both were about twice as far off as predicting no change. Against internal photoemission, the conduction edges of insulators other than silica lay 0.5 eV too low on silicon, on average, and 0.5 eV too high on germanium. Barriers for holes were 0.7 eV too high on average, and Al₂O₃'s and HfO₂'s on silicon 0.9 to 2.3 eV too high. Nine of the alloy channels weren't compared, SiGe among them. The channel's gap, which the barrier for electrons subtracts, is unchecked, as are the density, the permittivity and the bonds.", "properties": {}}, "caveats": ["The potential feels no long-range field, and it sets where the ions near the interface end up, and so the interface's dipole. Melting eight pairs again in r²SCAN moved their mean barriers by up to 0.7 eV, and the standard errors leave that out.", "A stack has a gap if r²SCAN gives it over 0.3 eV at its one k-point. The others are averaged in, and the mean is unsound if they are the majority.", "By our own rule, a cell is partly crystallised if its cations' strongest Bragg peak is over half a perfect crystal's. Glassy ones have 0.15 to 0.4 of it, and some lie between.", "The hybrid's gaps of these glasses can miss those of real films by about 2 eV either way. Silica's is 9.9 eV against a measured 8.9 (Afanas'ev and Stesmans, 2000)."], "why_null": "On silicon, melts by this potential put the conduction edges of Al₂O₃, AlN and ZrO₂ 0.9 to 1.7 eV below those from internal photoemission, so such melts' barriers are left null where the cations are mostly Al or mostly Zr.", "against_photoemission": "This very pair wasn't compared. In the check's ZrO₂ on Si, the insulator's conduction edge over the channel's valence edge is 0.57 eV below the median of 3 series of measurements (whose values span 1.0 eV), and the barrier for holes is 0.30 eV above the median of 3 series of measurements (whose values span 0.6 eV). This design may miss by another amount.", "this_stack": {"electron_barrier_ev": null, "hole_barrier_ev": null, "r2scan_gap_at_one_k_point_ev": 1.031}, "mean_of_all_stacks": {"electron_barrier_ev": null, "hole_barrier_ev": null, "percent_with_a_gap": 100.0}, "partly_crystallised": false, "strongest_bragg_peak_of_the_cations": 0.233, "mean_atom_of_the_channel_faces": {"bonds_to_insulator_anions": 2.0, "bonds_to_insulator_cations": 0.0, "bonds_along_the_face": 0.0, "share_with_under_four_bonds": 0.0}, "largest_force_left_ev_angstrom": 0.107, "quench_ps": 13.8, "structure_from_learned_potential": {"lattice_angstrom": [[10.88, 0.0, 0.0], [0.0, 10.88, 0.0], [0.0, 0.0, 31.835]], "sites_fractional": [["Si", 0.967, 0.9827, 0.4285], ["Si", 0.2659, 0.2793, 0.4284], ["Si", 0.9767, 0.4753, 0.4269], ["Si", 0.2693, 0.7619, 0.4309], ["Si", 0.4673, 0.9746, 0.43], ["Si", 0.7763, 0.2647, 0.4302], ["Si", 0.4756, 0.4812, 0.4263], ["Si", 0.7615, 0.7694, 0.4317], ["Si", 0.1229, 0.3763, 0.3837], ["Si", 0.3673, 0.1237, 0.3877], ["Si", 0.1207, 0.8723, 0.3897], ["Si", 0.3715, 0.6249, 0.3841], ["Si", 0.6245, 0.3693, 0.388], ["Si", 0.8726, 0.125, 0.3836], ["Si", 0.6161, 0.8713, 0.3875], ["Si", 0.8685, 0.6244, 0.3877], ["Si", 0.0004, 0.2481, 0.3415], ["Si", 0.2438, 0.9982, 0.3441], ["Si", 0.9986, 0.7478, 0.3442], ["Si", 0.2471, 0.5013, 0.3413], ["Si", 0.499, 0.2453, 0.3439], ["Si", 0.7438, 0.9975, 0.3431], ["Si", 0.4992, 0.7478, 0.342], ["Si", 0.7457, 0.4988, 0.3437], ["Si", 0.125, 0.125, 0.299], ["Si", 0.375, 0.375, 0.299], ["Si", 0.125, 0.625, 0.299], ["Si", 0.375, 0.875, 0.299], ["Si", 0.625, 0.125, 0.299], ["Si", 0.875, 0.375, 0.299], ["Si", 0.625, 0.625, 0.299], ["Si", 0.875, 0.875, 0.299], ["Si", 0.0, 0.0, 0.2563], ["Si", 0.25, 0.25, 0.2563], ["Si", 0.0, 0.5, 0.2563], ["Si", 0.25, 0.75, 0.2563], ["Si", 0.5, 0.0, 0.2563], ["Si", 0.75, 0.25, 0.2563], ["Si", 0.5, 0.5, 0.2563], ["Si", 0.75, 0.75, 0.2563], ["Si", 0.125, 0.375, 0.2136], ["Si", 0.375, 0.125, 0.2136], ["Si", 0.125, 0.875, 0.2136], ["Si", 0.375, 0.625, 0.2136], ["Si", 0.625, 0.375, 0.2136], ["Si", 0.875, 0.125, 0.2136], ["Si", 0.625, 0.875, 0.2136], ["Si", 0.875, 0.625, 0.2136], ["Si", 0.0, 0.25, 0.1709], ["Si", 0.25, 0.0, 0.1709], ["Si", 0.0, 0.75, 0.1709], ["Si", 0.25, 0.5, 0.1709], ["Si", 0.5, 0.25, 0.1709], ["Si", 0.75, 0.0, 0.1709], ["Si", 0.5, 0.75, 0.1709], ["Si", 0.75, 0.5, 0.1709], ["Si", 0.125, 0.125, 0.1282], ["Si", 0.375, 0.375, 0.1282], ["Si", 0.125, 0.625, 0.1282], ["Si", 0.375, 0.875, 0.1282], ["Si", 0.625, 0.125, 0.1282], ["Si", 0.875, 0.375, 0.1282], ["Si", 0.625, 0.625, 0.1282], ["Si", 0.875, 0.875, 0.1282], ["Si", 0.0017, 0.9994, 0.0873], ["Si", 0.2463, 0.2541, 0.0852], ["Si", 0.002, 0.4991, 0.0844], ["Si", 0.2531, 0.7494, 0.0846], ["Si", 0.5026, 0.9986, 0.0853], ["Si", 0.7504, 0.2493, 0.0845], ["Si", 0.5006, 0.5005, 0.0843], ["Si", 0.7512, 0.751, 0.0881], ["Si", 0.1292, 0.3824, 0.0388], ["Si", 0.3675, 0.1187, 0.0451], ["Si", 0.1271, 0.8781, 0.0447], ["Si", 0.385, 0.6359, 0.0403], ["Si", 0.6282, 0.3748, 0.0407], ["Si", 0.8809, 0.1229, 0.0444], ["Si", 0.6396, 0.8795, 0.0444], ["Si", 0.8732, 0.6288, 0.0458], ["Si", 0.015, 0.2321, 0.0011], ["Si", 0.2216, 0.0221, 0.9996], ["Si", 0.9927, 0.7611, 0.0048], ["Si", 0.2865, 0.4875, 0.9986], ["Si", 0.4789, 0.2547, 0.0047], ["Si", 0.7913, 0.9726, 0.0005], ["Si", 0.5329, 0.7513, 0.9994], ["Si", 0.7282, 0.5346, 0.0019], ["O", 0.1881, 0.9556, 0.8307], ["Zr", 0.7185, 0.2715, 0.7526], ["O", 0.5177, 0.4845, 0.8953], ["O", 0.9881, 0.6959, 0.8896], ["Zr", 0.5523, 0.9818, 0.7493], ["Zr", 0.1771, 0.9197, 0.566], ["O", 0.3707, 0.2447, 0.5484], ["O", 0.1523, 0.3107, 0.5972], ["O", 0.1822, 0.2331, 0.8295], ["Zr", 0.7475, 0.6308, 0.7649], ["O", 0.1503, 0.7649, 0.7727], ["O", 0.4447, 0.737, 0.5495], ["O", 0.7963, 0.5749, 0.663], ["O", 0.4866, 0.1921, 0.9565], ["O", 0.3167, 0.339, 0.7045], ["O", 0.6224, 0.1338, 0.7206], ["Zr", 0.0985, 0.5895, 0.7901], ["Zr", 0.9559, 0.1053, 0.5304], ["O", 0.1522, 0.4764, 0.5399], ["O", 0.6373, 0.2066, 0.5647], ["O", 0.1388, 0.093, 0.5433], ["O", 0.9137, 0.6399, 0.8057], ["O", 0.9764, 0.9181, 0.5638], ["Zr", 0.8437, 0.9483, 0.9021], ["Zr", 0.4078, 0.3536, 0.9173], ["O", 0.8291, 0.7513, 0.7277], ["Zr", 0.757, 0.7629, 0.668], ["O", 0.8684, 0.8622, 0.8405], ["O", 0.9007, 0.0434, 0.6764], ["O", 0.951, 0.2946, 0.871], ["O", 0.761, 0.7841, 0.905], ["O", 0.8796, 0.1189, 0.5978], ["O", 0.527, 0.0331, 0.4722], ["Zr", 0.1791, 0.3067, 0.6587], ["Zr", 0.5754, 0.6419, 0.5188], ["O", 0.6232, 0.6348, 0.9872], ["O", 0.4981, 0.8461, 0.9616], ["O", 0.6583, 0.1207, 0.7972], ["O", 0.1724, 0.1115, 0.7583], ["O", 0.1176, 0.9395, 0.6251], ["O", 0.6807, 0.3471, 0.8204], ["Zr", 0.429, 0.4812, 0.7452], ["Zr", 0.2475, 0.933, 0.7666], ["O", 0.9529, 0.6033, 0.558], ["Zr", 0.7388, 0.2259, 0.6243], ["O", 0.201, 0.2457, 0.4722], ["O", 0.6798, 0.6468, 0.826], ["O", 0.2459, 0.3287, 0.8969], ["O", 0.3696, 0.868, 0.4464], ["Ta", 0.8649, 0.3803, 0.9175], ["O", 0.8549, 0.8856, 0.4388], ["O", 0.9387, 0.2741, 0.9603], ["Ta", 0.8411, 0.6907, 0.8621], ["Zr", 0.8225, 0.9938, 0.7972], ["O", 0.5527, 0.9869, 0.562], ["O", 0.2346, 0.779, 0.8974], ["Zr", 0.5216, 0.83, 0.5929], ["O", 0.1601, 0.5449, 0.8525], ["O", 0.7221, 0.7328, 0.4813], ["O", 0.0732, 0.6875, 0.9709], ["O", 0.5578, 0.3558, 0.7291], ["Zr", 0.482, 0.2247, 0.6872], ["O", 0.135, 0.1347, 0.6708], ["O", 0.5885, 0.6861, 0.641], ["O", 0.4004, 0.8371, 0.6503], ["O", 0.7479, 0.02, 0.9549], ["O", 0.3739, 0.5985, 0.6979], ["Zr", 0.0115, 0.1092, 0.7227], ["Zr", 0.4621, 0.1414, 0.5876], ["O", 0.6834, 0.7437, 0.5625], ["O", 0.7438, 0.2018, 0.4755], ["O", 0.8231, 0.0813, 0.8579], ["O", 0.7957, 0.4585, 0.7495], ["Zr", 0.1941, 0.3103, 0.7655], ["O", 0.7715, 0.8878, 0.6198], ["O", 0.1221, 0.1312, 0.9897], ["Zr", 0.9953, 0.4336, 0.5803], ["O", 0.3438, 0.0419, 0.8863], ["O", 0.493, 0.508, 0.806], ["O", 0.877, 0.3708, 0.4415], ["O", 0.8027, 0.4823, 0.9626], ["O", 0.8944, 0.8659, 0.9867], ["O", 0.5974, 0.5101, 0.559], ["O", 0.3471, 0.1897, 0.6392], ["Zr", 0.6626, 0.5073, 0.6166], ["O", 0.1781, 0.7457, 0.5536], ["O", 0.2776, 0.5267, 0.9493], ["O", 0.3876, 0.3702, 0.9878], ["Zr", 0.4749, 0.0084, 0.9316], ["Zr", 0.6636, 0.1796, 0.8591], ["Ta", 0.9308, 0.96, 0.6261], ["Zr", 0.6486, 0.0906, 0.5138], ["O", 0.2231, 0.6912, 0.4728], ["O", 0.8053, 0.2946, 0.6868], ["O", 0.6159, 0.8594, 0.6985], ["O", 0.7922, 0.9831, 0.5229], ["O", 0.5973, 0.0241, 0.8883], ["O", 0.5807, 0.6289, 0.7342], ["O", 0.9817, 0.7576, 0.497], ["O", 0.2501, 0.4953, 0.7677], ["Zr", 0.1987, 0.2844, 0.5335], ["O", 0.9501, 0.8035, 0.6615], ["O", 0.4776, 0.2455, 0.8689], ["O", 0.7213, 0.2879, 0.9072], ["O", 0.0317, 0.9669, 0.908], ["O", 0.3741, 0.2834, 0.784], ["O", 0.0359, 0.4449, 0.6458], ["Zr", 0.02, 0.787, 0.7217], ["O", 0.0347, 0.5278, 0.4694], ["O", 0.4077, 0.0161, 0.7932], ["O", 0.3954, 0.0596, 0.7068], ["O", 0.3386, 0.9838, 0.594], ["Ta", 0.1016, 0.3707, 0.8601], ["Ta", 0.6143, 0.4904, 0.8457], ["Zr", 0.1393, 0.6213, 0.9153], ["O", 0.2757, 0.9761, 0.955], ["O", 0.6845, 0.8888, 0.7794], ["Ta", 0.1931, 0.9394, 0.8889], ["O", 0.9852, 0.2863, 0.5376], ["O", 0.5854, 0.3649, 0.6415], ["O", 0.5253, 0.5516, 0.4676], ["O", 0.5827, 0.1305, 0.6403], ["Ta", 0.4714, 0.7394, 0.6952], ["O", 0.3744, 0.3783, 0.4414], ["O", 0.0587, 0.3124, 0.7165], ["Zr", 0.3536, 0.1601, 0.8292], ["Zr", 0.2771, 0.0052, 0.6589], ["O", 0.79, 0.517, 0.8791], ["O", 0.8755, 0.1658, 0.7635], ["Zr", 0.9137, 0.4505, 0.6941], ["O", 0.4063, 0.8343, 0.741], ["Ta", 0.0988, 0.6347, 0.513], ["O", 0.8108, 0.3917, 0.6023], ["O", 0.9985, 0.0472, 0.4731], ["O", 0.1679, 0.9106, 0.7066], ["Zr", 0.8434, 0.8012, 0.5328], ["O", 0.9665, 0.9437, 0.7559], ["O", 0.0194, 0.5935, 0.7283], ["O", 0.0361, 0.4603, 0.9139], ["O", 0.0545, 0.4014, 0.8007]]}, "structure_after_r2scan": {"lattice_angstrom": [[10.88, 0.0, 0.0], [0.0, 10.88, 0.0], [0.0, 0.0, 31.835]], "sites_fractional": [["Si", 0.9692, 0.9823, 0.4272], ["Si", 0.2696, 0.2776, 0.4259], ["Si", 0.9809, 0.4769, 0.426], ["Si", 0.2707, 0.762, 0.4286], ["Si", 0.4716, 0.9744, 0.4283], ["Si", 0.7689, 0.2758, 0.4259], ["Si", 0.4769, 0.4843, 0.4258], ["Si", 0.7621, 0.7675, 0.4243], ["Si", 0.1242, 0.3757, 0.3833], ["Si", 0.3714, 0.1238, 0.3866], ["Si", 0.1217, 0.8729, 0.3887], ["Si", 0.3729, 0.6262, 0.3834], ["Si", 0.6224, 0.3776, 0.3848], ["Si", 0.8699, 0.1262, 0.3843], ["Si", 0.6169, 0.8747, 0.3845], ["Si", 0.8752, 0.6241, 0.3852], ["Si", 0.0001, 0.2476, 0.3415], ["Si", 0.2456, 0.999, 0.3434], ["Si", 0.0013, 0.75, 0.3427], ["Si", 0.2481, 0.5011, 0.3409], ["Si", 0.4994, 0.2469, 0.3427], ["Si", 0.7461, 0.9995, 0.3418], ["Si", 0.4993, 0.7476, 0.3408], ["Si", 0.7483, 0.5011, 0.3418], ["Si", 0.125, 0.125, 0.299], ["Si", 0.375, 0.375, 0.299], ["Si", 0.125, 0.625, 0.299], ["Si", 0.375, 0.875, 0.299], ["Si", 0.625, 0.125, 0.299], ["Si", 0.875, 0.375, 0.299], ["Si", 0.625, 0.625, 0.299], ["Si", 0.875, 0.875, 0.299], ["Si", 0.0, 0.0, 0.2563], ["Si", 0.25, 0.25, 0.2563], ["Si", 0.0, 0.5, 0.2563], ["Si", 0.25, 0.75, 0.2563], ["Si", 0.5, 0.0, 0.2563], ["Si", 0.75, 0.25, 0.2563], ["Si", 0.5, 0.5, 0.2563], ["Si", 0.75, 0.75, 0.2563], ["Si", 0.125, 0.375, 0.2136], ["Si", 0.375, 0.125, 0.2136], ["Si", 0.125, 0.875, 0.2136], ["Si", 0.375, 0.625, 0.2136], ["Si", 0.625, 0.375, 0.2136], ["Si", 0.875, 0.125, 0.2136], ["Si", 0.625, 0.875, 0.2136], ["Si", 0.875, 0.625, 0.2136], ["Si", 0.0, 0.25, 0.1709], ["Si", 0.25, 0.0, 0.1709], ["Si", 0.0, 0.75, 0.1709], ["Si", 0.25, 0.5, 0.1709], ["Si", 0.5, 0.25, 0.1709], ["Si", 0.75, 0.0, 0.1709], ["Si", 0.5, 0.75, 0.1709], ["Si", 0.75, 0.5, 0.1709], ["Si", 0.125, 0.125, 0.1282], ["Si", 0.375, 0.375, 0.1282], ["Si", 0.125, 0.625, 0.1282], ["Si", 0.375, 0.875, 0.1282], ["Si", 0.625, 0.125, 0.1282], ["Si", 0.875, 0.375, 0.1282], ["Si", 0.625, 0.625, 0.1282], ["Si", 0.875, 0.875, 0.1282], ["Si", 0.0003, 0.9993, 0.087], ["Si", 0.2479, 0.2516, 0.0847], ["Si", 0.0027, 0.4994, 0.0836], ["Si", 0.2532, 0.7479, 0.0842], ["Si", 0.5024, 0.9973, 0.0851], ["Si", 0.751, 0.2492, 0.0846], ["Si", 0.5014, 0.4998, 0.0842], ["Si", 0.7529, 0.7488, 0.0878], ["Si", 0.1296, 0.3785, 0.038], ["Si", 0.3675, 0.1146, 0.0435], ["Si", 0.124, 0.8758, 0.0444], ["Si", 0.3848, 0.6318, 0.0392], ["Si", 0.629, 0.3738, 0.0405], ["Si", 0.8773, 0.1214, 0.0434], ["Si", 0.636, 0.8739, 0.0444], ["Si", 0.8741, 0.6292, 0.0437], ["Si", 0.0162, 0.2269, 0.001], ["Si", 0.2172, 0.0178, 0.9993], ["Si", 0.9878, 0.7674, 0.0022], ["Si", 0.2905, 0.479, 0.9981], ["Si", 0.4832, 0.2505, 0.0046], ["Si", 0.7826, 0.9709, 0.0008], ["Si", 0.5343, 0.744, 0.9982], ["Si", 0.729, 0.5316, 0.001], ["O", 0.2205, 0.9719, 0.834], ["Zr", 0.734, 0.2674, 0.7522], ["O", 0.5208, 0.4734, 0.8922], ["O", 0.0051, 0.6836, 0.8818], ["Zr", 0.5673, 0.9766, 0.7485], ["Zr", 0.1866, 0.916, 0.5656], ["O", 0.399, 0.2277, 0.5424], ["O", 0.1778, 0.3044, 0.5964], ["O", 0.1871, 0.2242, 0.8294], ["Zr", 0.7567, 0.6235, 0.7656], ["O", 0.1622, 0.762, 0.775], ["O", 0.4794, 0.7282, 0.5521], ["O", 0.8204, 0.5647, 0.6628], ["O", 0.5032, 0.1874, 0.9565], ["O", 0.3348, 0.3342, 0.7062], ["O", 0.6384, 0.1287, 0.7198], ["Zr", 0.113, 0.5839, 0.7931], ["Zr", 0.9697, 0.1059, 0.5306], ["O", 0.1885, 0.4619, 0.5337], ["O", 0.6511, 0.2073, 0.5678], ["O", 0.1538, 0.0864, 0.5406], ["O", 0.9245, 0.6362, 0.8039], ["O", 0.9785, 0.9174, 0.5607], ["Zr", 0.8479, 0.9447, 0.9018], ["Zr", 0.4208, 0.3367, 0.9159], ["O", 0.8462, 0.7387, 0.7285], ["Zr", 0.7709, 0.7516, 0.6701], ["O", 0.8701, 0.8583, 0.8411], ["O", 0.9153, 0.0477, 0.6713], ["O", 0.9567, 0.2931, 0.8698], ["O", 0.7801, 0.7749, 0.9069], ["O", 0.8904, 0.111, 0.5952], ["O", 0.5342, 0.0278, 0.4706], ["Zr", 0.2007, 0.3011, 0.6594], ["Zr", 0.5992, 0.635, 0.5176], ["O", 0.6254, 0.6302, 0.9839], ["O", 0.5028, 0.8362, 0.9587], ["O", 0.6757, 0.1129, 0.7953], ["O", 0.1842, 0.1001, 0.7569], ["O", 0.1211, 0.932, 0.6241], ["O", 0.6943, 0.3404, 0.8185], ["Zr", 0.4413, 0.4778, 0.7436], ["Zr", 0.2614, 0.9271, 0.7677], ["O", 0.9972, 0.5778, 0.5605], ["Zr", 0.7558, 0.2119, 0.6264], ["O", 0.2103, 0.2367, 0.4701], ["O", 0.6898, 0.6426, 0.8262], ["O", 0.2558, 0.3125, 0.8972], ["O", 0.3713, 0.8686, 0.4427], ["Ta", 0.8731, 0.3765, 0.918], ["O", 0.8588, 0.8789, 0.4416], ["O", 0.9394, 0.2656, 0.9592], ["Ta", 0.8505, 0.6854, 0.8614], ["Zr", 0.8372, 0.9904, 0.7965], ["O", 0.5587, 0.9873, 0.5607], ["O", 0.242, 0.7705, 0.8938], ["Zr", 0.569, 0.828, 0.5915], ["O", 0.1771, 0.5322, 0.8537], ["O", 0.7198, 0.7262, 0.4724], ["O", 0.0648, 0.697, 0.9661], ["O", 0.5718, 0.3509, 0.7296], ["Zr", 0.4989, 0.2197, 0.6876], ["O", 0.1534, 0.1286, 0.6702], ["O", 0.6137, 0.6761, 0.6387], ["O", 0.4259, 0.834, 0.6471], ["O", 0.7245, 0.0121, 0.9552], ["O", 0.3898, 0.5938, 0.6958], ["Zr", 0.0232, 0.1044, 0.7206], ["Zr", 0.4749, 0.137, 0.5893], ["O", 0.7153, 0.7616, 0.5522], ["O", 0.7156, 0.2275, 0.4706], ["O", 0.8403, 0.0802, 0.8564], ["O", 0.8112, 0.4535, 0.7496], ["Zr", 0.2106, 0.301, 0.7678], ["O", 0.7721, 0.8794, 0.6212], ["O", 0.1211, 0.1275, 0.9864], ["Zr", 0.018, 0.415, 0.5825], ["O", 0.3709, 0.0291, 0.8915], ["O", 0.5158, 0.5031, 0.8028], ["O", 0.8751, 0.3756, 0.4378], ["O", 0.803, 0.4781, 0.961], ["O", 0.8925, 0.8754, 0.9827], ["O", 0.6436, 0.5129, 0.5594], ["O", 0.3646, 0.1935, 0.6397], ["Zr", 0.6874, 0.4942, 0.6188], ["O", 0.1965, 0.7449, 0.5494], ["O", 0.2777, 0.5243, 0.9497], ["O", 0.3917, 0.3635, 0.9853], ["Zr", 0.5193, 0.0014, 0.9314], ["Zr", 0.6782, 0.1743, 0.8565], ["Ta", 0.9372, 0.948, 0.6231], ["Zr", 0.6432, 0.1133, 0.5118], ["O", 0.2266, 0.6859, 0.4693], ["O", 0.8229, 0.2892, 0.6886], ["O", 0.6304, 0.8539, 0.6979], ["O", 0.796, 0.0165, 0.5167], ["O", 0.6277, 0.0064, 0.8835], ["O", 0.601, 0.6251, 0.7293], ["O", 0.9889, 0.7407, 0.4997], ["O", 0.2657, 0.4893, 0.7685], ["Zr", 0.224, 0.2749, 0.5312], ["O", 0.9585, 0.8015, 0.6621], ["O", 0.4904, 0.2266, 0.8686], ["O", 0.7272, 0.289, 0.9037], ["O", 0.0385, 0.9561, 0.9047], ["O", 0.3826, 0.2617, 0.7866], ["O", 0.0574, 0.4314, 0.6479], ["Zr", 0.0355, 0.7785, 0.7222], ["O", 0.0402, 0.5221, 0.4691], ["O", 0.4238, 0.0066, 0.7921], ["O", 0.4116, 0.0525, 0.7052], ["O", 0.3374, 0.9916, 0.5955], ["Ta", 0.1115, 0.3619, 0.8608], ["Ta", 0.6285, 0.4816, 0.8459], ["Zr", 0.1459, 0.6181, 0.9162], ["O", 0.2604, 0.9599, 0.9548], ["O", 0.7021, 0.8835, 0.7769], ["Ta", 0.2085, 0.9333, 0.8943], ["O", 0.0059, 0.283, 0.5359], ["O", 0.6017, 0.353, 0.6423], ["O", 0.5271, 0.5457, 0.4689], ["O", 0.5976, 0.1189, 0.6408], ["Ta", 0.4849, 0.7375, 0.6932], ["O", 0.3763, 0.3786, 0.4384], ["O", 0.077, 0.3029, 0.7174], ["Zr", 0.3545, 0.1353, 0.8327], ["Zr", 0.2891, 0.9974, 0.6592], ["O", 0.7987, 0.5121, 0.8772], ["O", 0.8908, 0.1597, 0.7623], ["Zr", 0.9359, 0.4429, 0.6966], ["O", 0.4191, 0.8275, 0.7393], ["Ta", 0.1164, 0.6198, 0.5139], ["O", 0.8337, 0.376, 0.6045], ["O", 0.0047, 0.039, 0.4725], ["O", 0.1854, 0.8979, 0.7061], ["Zr", 0.8452, 0.8313, 0.5132], ["O", 0.9775, 0.9379, 0.7533], ["O", 0.0414, 0.5863, 0.7288], ["O", 0.042, 0.4557, 0.9139], ["O", 0.068, 0.3977, 0.8012]]}, "definitions": "The barrier for holes is the channel's valence edge less the insulator's, and that for electrons is the insulator's conduction edge less the channel's. By our own rule, the glass's valence edge passes over one filled level for every 20 anions, which in oxides usually puts it 0.2 to 0.7 eV under the highest, and with nitrogen can put it further. Its conduction edge passes over up to as many empty levels that are spread over fewer than ten atoms.", "run_times": ["r²SCAN and HSE06 on the channel's crystal in our DFT code (8 atoms): 26 s on 16 vCPUs (Intel Xeon).", "melt, quench and vibrations of the glass with PET-MAD, 6 runs (93 atoms): 1,764 to 1,951 s each on 4 vCPUs (AMD EPYC).", "r²SCAN relaxation of the glass in our DFT code, 6 runs (93 atoms): 109 to 373 s each on 16 vCPUs (AMD EPYC, Intel Xeon).", "levels of the glass in our DFT code, once with HSE06 and twice with dielectric-dependent PBE0, 6 runs (93 atoms): 173 to 375 s each on 16 vCPUs (AMD EPYC).", "melt and quench of the insulator on the channel with PET-MAD, 10 runs (228 atoms): 620 to 1,123 s each on 16 vCPUs (AMD EPYC, Intel Xeon).", "r²SCAN relaxation of the stack in our DFT code, 10 runs (228 atoms): 136 to 507 s each on 16 vCPUs (AMD EPYC, Intel Xeon)."]}